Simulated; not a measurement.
{"formula": "KTlZnF4", "space_group": "I4mm", "property": "refractive index and optical absorption", "method": {"name": "r²SCAN by independent particles, moved to HSE06's gap, without excitons, local fields, phonons or spin–orbit coupling", "program": "dft", "known_error": "In our tests on 54 crystals with direct gaps over 1.2 eV, it missed the refractive index measured below the gap by 3% on average, while Abbe numbers were about a quarter too high, and absorption near the edge was often only half the measured."}, "notes": ["If p, d or f levels of Tl form a band edge, spin–orbit coupling mixes them, which can shrink the spread between polarisations.", "The onsets share the error of HSE06's gap. In our tests on ten halides of Tl or Pb, HSE06 without spin–orbit coupling missed the measured gap by 0.3 eV on average, either way.", "In our tests on five halides of Tl or Pb, HSE06's gap with the coupling was 0.4 to 1.0 eV narrower than the measured one.", "Coordinates of k are in the reciprocal axes of the conventional cell.", "The remaining notes are on the crystal's structure and ground state.", "Without spin–orbit coupling, the gap in r²SCAN of a halide of Tl or Pb is typically about 10% too narrow.", "With spin–orbit coupling a gap in r²SCAN is usually too narrow, so it needn't be nearer the real one than the gap without."], "caution": "Some of these results are doubtful; see the notes after them.", "structure": {"cell": {"a": 4.083, "c": 13.443}, "sites": [["K", "2a", 0, 0, 0], ["Tl", "2a", 0, 0, 0.2941], ["Zn", "2a", 0, 0, 0.6449], ["F", "2a", 0, 0, 0.496], ["F", "2a", 0, 0, 0.7952], ["F", "4b", 0, 0.5, 0.1421]], "relaxed_in": "r²SCAN", "starting_structure": "a calculated one from the Alexandria database"}, "values": {"refractive_index_at_long_wavelengths": 1.67, "electronic_permittivity": 2.79, "refractive_index_at_589_nm": 1.7, "refractive_index_at_589_nm_by_polarisation": {"across c": 1.7, "along c": 1.69}, "birefringence_at_long_wavelengths": 0.01, "birefringence_at_589_nm": 0.014, "abbe_number": 35, "onset_of_direct_absorption_at_1_per_μm_eV": 5.21, "onset_above_band_gap_eV": 0.0, "onset_of_direct_absorption_at_10_per_μm_eV": 5.22, "direct_absorption_at_589_nm_per_μm": 0, "efficiency_of_an_ideal_solar_cell_0.5_μm_thick_by_direct_absorption_percent": 0.0}, "ground_state": {"method": "r²SCAN", "program": "dft", "energy_above_hull_meV_per_atom": 21, "magnetic_order": "none"}, "notes_on_the_results": {"notes": ["Every transition is moved up by 0.77 eV, which makes the least direct gap 5.21 eV, as in HSE06. That is also its band gap.", "The transition across r²SCAN's least direct gap, at the zone-boundary point k = (0.5, 0, 0.5), is allowed: its Kane energy 2|p|²/m is 2.68 eV, as a mean over polarisations (4.0 across c and 0.01 along c).", "Some polarisation reaches 1 per μm at 5.21 eV, and at 6.02 eV all of them do, a spread of 0.81 eV. By axis, it is first reached at 5.21 eV across c and 6.02 eV along c.", "Up to 12 eV, the mean ε₂, smoothed by 0.1 eV, has peaks of 3.3 at 7.4 eV and 3.1 at 8.1 eV.", "Spin–orbit coupling, which is left out, narrows the least direct gap by 0.24 eV, and may move the onsets by as much."]}, "run_times": {"this_property": ["HSE06 single point with band energies (7 atoms, 75 k-points, bands at 5 k-points): 14 s on 16 vCPUs (Intel Xeon).", "r²SCAN single point with independent-particle optics (7 atoms, 147 k-points, 55 bands, k·p interpolation between the k-points): 21 s on 4 vCPUs (AMD EPYC).", "r²SCAN single point with independent-particle optics (7 atoms, 147 k-points, 1 k-point for the optics, 14 empty bands): 7 s on 4 vCPUs (AMD EPYC).", "Together these used 5.6 vCPU-minutes."]}}